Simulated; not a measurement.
{"formula": "Rb2Pb2Ge2O7", "space_group": "P-3m1", "property": "band gap", "method": {"name": "HSE06, without phonons or spin–orbit coupling, but for the values that name the coupling", "program": "dft", "known_error": "In our tests on crystals other than halides to which it gave 4 to 6 eV, HSE06 missed 14 measured band gaps by 0.4 eV on average, nearly always too narrow, and 28 edges of absorption by as much, either way."}, "notes": ["HSE06's band edges were sought on its k-mesh, at points where the ground state's bands lie at or near their edges, and where its own levels pointed to a narrower gap. So a place that symmetry doesn't fix is usually taken from those bands, and is only rough.", "The change that spin–orbit coupling makes to the gap is from HSE06 made self-consistent with it.", "Coordinates of k are in the reciprocal axes of the conventional cell."], "values": {"band_gap_eV": 4.28, "gap_type": "indirect", "valence_top_at": "near k = (0.17, 0.17, 0)", "conduction_bottom_at": "K", "least_direct_gap_eV": 4.46, "least_direct_gap_at": "near k = (0.32, 0.32, 0)", "band_gap_with_spin_orbit_eV": 4.21, "least_direct_gap_with_spin_orbit_eV": 4.39}, "structure": {"cell": {"a": 5.859, "c": 8.13}, "sites": [["Rb", "2d", "1/3", "2/3", 0.4134], ["Pb", "2d", "1/3", "2/3", 0.8822], ["Ge", "2c", 0, 0, 0.2188], ["O", "1a", 0, 0, 0], ["O", "6i", 0.1634, 0.8366, 0.7143]], "relaxed_in": "r²SCAN", "starting_structure": "a calculated one, made by putting other elements into a structure from the Materials Project or the Crystallography Open Database and relaxing it with the learned potential PET-OMat"}, "ground_state": {"method": "r²SCAN", "program": "dft", "energy_above_hull_meV_per_atom": 0, "band_gap_eV": 3.67, "band_gap_with_spin_orbit_eV": 3.59, "magnetic_order": "none"}, "run_times": {"this_property": ["HSE06 single point with band energies, 2 runs (13 atoms): 17 s (18 k-points, bands at 2 k-points) and 46 s (36 k-points, bands at 5 k-points) on 16 vCPUs (Intel Xeon).", "HSE06+SOC single point with band energies (13 atoms, 18 k-points, bands at 2 k-points): 1.8 min on 16 vCPUs (Intel Xeon).", "Together these used 46 vCPU-minutes."]}}